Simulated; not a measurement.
{"formula": "LuNiO3", "space_group": "Imma", "property": "surface energy and work function", "of": {"face": "(1 0 0)", "termination": "half a plane of O, with LuNiO at 1.29 Å beneath it as cut"}, "method": {"name": "r²SCAN on a slab", "program": "dft", "known_error": "In our r²SCAN tests on four faces of Fe and Ni, work functions were 0.25 to 1.0 eV too low, and Fe's mean surface energy matched measurement; other magnets' are untested."}, "notes": ["The slab was started in the crystal's magnetic order, and no other was tried at the face.", "The surface stress is rough: in our test on one face of a metal, it went from 0.8 to 1.9 N/m with the mesh and the thickness.", "The moments are sizes, for each element's outermost atoms, however deep those lie. Each is within a sphere whose radius is about 0.4 of its atom's shortest bond, so a change in that bond at the face changes the value by that alone.", "The cut leaves half of one plane on each side, and a face that ends in a whole plane can have very different values.", "The cut breaks 20.1 Lu–O (2.25 to 2.67 Å) and 10.1 Ni–O (1.90 Å) bonds per nm², for the two new faces together.", "The slab's atoms weren't shaken in DFT, so any distortion that orders the orbitals at the face may have been missed. In our tests with a U on six faces whose ions have a choice of orbitals, shaking lowered two surface energies, by 12 and 23%.", "The slab is bare and stoichiometric. A learned potential (PET-OMat) chose its cut and starting positions, from which r²SCAN relaxed it, with its middle held. A reconstruction may have been missed, and no other thickness was tried.", "The remaining notes are on the crystal's structure and ground state.", "Without a U, r²SCAN can turn an insulating oxide or halide with moments into a metal.", "r²SCAN can give a metal moments that are too large, or that the real one lacks, and can choose the wrong order."], "caution": "Some of these results are doubtful; see the notes after them.", "values": {"surface_energy_J_per_m2": null, "work_function_eV": 6.14, "tensile_surface_stress_averaged_over_directions_N_per_m": 2.6, "outer_atoms_move_out_from_slab_middle_A": {"O": -0.4}, "moment_within_spheres_of_topmost_atoms_μB": {"Ni": 0.93}, "their_moment_within_spheres_in_the_crystal_μB": {"Ni": 0.95}}, "structure": {"cell": {"a": 5.167, "b": 7.578, "c": 5.242}, "sites": [["Lu", "4e", 0, 0.25, 0.4772], ["Ni", "4a", 0, 0, 0], ["O", "4e", 0, 0.25, 0.8916], ["O", "8g", 0.25, 0.0643, 0.25]], "relaxed_in": "r²SCAN", "starting_structure": "a calculated one from the Open Quantum Materials Database", "slab": {"atoms": 80, "thickness_A": 10.3, "surface_cell": {"a": 5.24, "b": 15.16, "gamma": 90.0}}}, "ground_state": {"method": "r²SCAN", "program": "dft", "energy_above_hull_meV_per_atom": 73, "magnetic_order": "ferromagnetic"}, "notes_on_the_results": {"notes": ["Relaxed in a learned potential, the crystal would itself distort in this face's cell. That may have lowered the surface energy by up to 0.24 J/m², so it isn't given as a value. The slab's free planes may have distorted too, so its other values are less sure.", "In r²SCAN+U (U = 2.4 eV on Ni) the crystal is a metal. Here it's relaxed and cut without the U, which our slabs keep only for closed shells, or for magnets with a clear gap. The slab's d or f electrons may still have settled in other orbitals than the crystal's, which isn't checked directly.", "The remaining notes are on the crystal's structure and ground state.", "The crystal's relaxation began in space group R-3c with 10 atoms in the primitive cell, and didn't keep that symmetry.", "The crystal lies 73 meV per atom above another structure of this formula, one from the Materials Project in space group Pnma."]}, "run_times": {"this_property": ["The learned potential PET-OMat, first guess at the structure, which DFT may not use (40 atoms): 10 s on 4 vCPUs (Intel Xeon).", "The learned potential PET-OMat, screening and relaxations of candidate slabs, 3 runs (at most 96 atoms): from 76 s (1 face) to 2.9 min (3 faces) on 16 vCPUs (AMD EPYC), summing to 6.2 min.", "r²SCAN relaxation in a fixed cell, 3 runs (spin-polarised, cell with vacuum): from 2.7 min (40 atoms, 49 k-points, 6 steps) to 5.0 min (80 atoms, 21 k-points, 7 steps) on 16 vCPUs (AMD EPYC), summing to 10 min.", "r²SCAN single point, 6 runs (spin-polarised): from 2.6 min (40 atoms, 121 k-points, cell with vacuum) to 5.5 min (80 atoms, 44 k-points, cell with vacuum) on 16 vCPUs (AMD EPYC), summing to 22 min.", "Together these used 10 vCPU-hours.", "These runs were for 3 cuts of its faces together."]}}